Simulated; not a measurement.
{"step": "MoBr4* → MoBr3* + Br*", "covered_by": "Mo*, 24 in the cell, or 19.4 a nm²", "face": "tetragonal MoSi₂(112)", "about": "Part of a network of reactions for the thermal atomic layer deposition of MoSi2 on itself. The slab was cut from the crystal at rev-vdW-DF2's lattice (a = 3.215, c = 7.867 Å), and is 8.3 Å thick, with its lowest 57% of atoms held and Si outermost. In rev-vdW-DF2 it had the lowest surface energy of 19 endings of 9 low-index faces that aren't polar, each in its smallest cell, at chemical potentials midway between those of the film's equilibria with its two neighbouring solids. In rev-vdW-DF2's tests of this slab with Cl, CO and an adatom, a finer k-mesh than the energies' moved an energy of adsorption by up to 0.02 eV (1.8%), a wider cell (where the site was the same) by 0.03 eV (2.3%), and more held layers by 0.09 eV (7.4%), where the percentages are of those energies' mean size. Its outer atoms shift off their symmetric places, in patterns that lie within 0.02 eV a cell of one another. The film is taken to be this form of the crystal, though it may grow in another, or be amorphous.", "method": "Plane-wave PAW DFT in our DFT code. rev-vdW-DF2 made the structures and vibrations, from starts that learned potentials proposed, and r²SCAN+rVV10, optB88-vdW and RPBE are single points on those structures. optB88-vdW is close kin to rev-vdW-DF2, so their agreement shows little. RPBE has no dispersion, so it binds large fragments too weakly, to the slab and to each other. A star marks what is adsorbed. Energies are electronic, with no zero-point energy unless they say so. PET-MAD ran with D3 dispersion. The slab is Mo24Si60, with its lowest 48 atoms held, in a cell of 1.24 nm² by 27.5 Å, with a dipole correction. Its k-mesh is 2×2 shifted for structures and 3×3 for energies, which are extrapolated from a Gaussian smearing of 0.2 eV. Each energy had a search for lower electronic states. rev-vdW-DF2's also tested for a magnet, and the other methods have spin only where it found one. In a bond or a structure the slab's atoms are marked (s) and the layer's (l), and z is from the slab's highest atom under the layer alone. Atoms count as bonded within 1.22 times the sum of their covalent radii plus 0.1 Å, and hollows of different stacking aren't told apart. Wavenumbers are with the slab held still, so by the reduced mass the stretch of a bond to one of its atoms is too low, by up to about half where that atom is much the lighter. The layer is held still too, so the stretch of a heavy atom's bond to one of its light atoms can be several times too low. The layer serves as the surface. Its atoms stay near their places in the lowest arrangement found in which all touch the slab, and none of the slab's moves by over about 1.8 Å. Each energy is taken against that layer alone. Whatever the equation names is added to the whole layer. Whether such a layer would form, or last at a process's temperature, isn't tested here. Each reactant and product is at its lowest found, in a cell of its own with the whole layer.", "the_layer_alone_in_rev-vdW-DF2": {"copies_by_their_bonds": {"Mo to 1 Si": 9, "Mo to 2 Mo and 5 Si": 6, "Mo to 1 Mo and 2 Si": 3, "Mo to 1 Mo and 3 Si": 3, "Mo to 2 Si": 3}, "contacts_of_bonding_length_between_copies": {"Mo–Mo": 73}}, "search": "The learned potential PET-MAD began 18 scans and 40 guesses with the bonds half made, and refined the lowest. DFT tried 4 of its lowest paths, and a lower one may exist. Moves between sites are taken to be faster than the step.", "known_errors": ["Against 15 barriers of small molecules on Ru, Rh, Ir and NiAl, derived from measurements (three are those of functionals that match molecular beams, one of them RPBE), the mean absolute error was 0.41 eV (46% of the mean size) in rev-vdW-DF2, 0.50 (55%) in r²SCAN+rVV10, 0.35 (39%) in optB88-vdW and 0.16 (18%) in RPBE. On average rev-vdW-DF2 put the 7 from the gas 0.56 eV (77%) too low, the 5 splittings on the surface 0.29 eV (31%) too low and the 3 recombinations 0.28 eV (22%) too high. In rev-vdW-DF2, 29 differences between them of over 0.2 eV (0.87 on average) were 58% off, and 86% had the right sign. So rev-vdW-DF2 missed our pass mark (0.2 eV and 25%, with differences under 50% off and 85% right in sign). RPBE met it. Trends between faces are barely tested. No measured case had a halogen, a precursor or a large ligand, or was on Mo or a silicide.", "In all 26 whole reactions that were checked against tabulated enthalpies (of metal halides, carbonyls and RuO₄), all four methods put the way from the gaseous precursor to the film too far uphill, by a mean 1.6 to 1.9 eV a molecule (47% to 57% of the mean size). Their spread doesn't show this error, and how it's shared among the steps is unknown.", "That check is of clean faces. Among spectators only two values were checked, water's binding among O on Ru and CO's barrier to burning among O on Rh (with 0.44 of a layer, against the measured 0.5), and the mean absolute error was 0.18 eV (20% of the mean size) in rev-vdW-DF2, 0.33 (37%) in r²SCAN+rVV10, 0.18 (21%) in optB88-vdW and 0.27 (30%) in RPBE. These are too few for a pass.", "A lower arrangement may exist. A fragment that is no step's reactant has seldom had such a start.", "Of 161 random states and tops on covered faces, a search twice as long from another seed found one lower by over 0.1 eV for 29 (18%), by 1.12 eV at most, and only a higher one for 25. It found one for 1 of the 2 that had none.", "In 14 random cases with no spin in the narrower cells, VASP's r²SCAN+rVV10 gave the saddles' heights over their two ends within 0.008 eV of this program's on average (1.0% of their mean size), and 0.04 eV at worst."], "outcome": "On the lowest proposed path DFT found no saddle, and its start relaxed straight to the products. The top is no stationary point: DFT relaxed it with its reacting coordinates held where PET-MAD's path was highest, and with springs on any other bond within the adsorbate that was about to part.", "in_rev-vdW-DF2": {"apart": {"MoBr4*": "Mo to 5 Mo; Br to 2 Mo (×3); Br to 1 Mo"}, "along_the_path": {"top": {"eV_against_the_top_on_the_structures_mesh": 0.0, "parting_Mo1–Br5_Å": 3.04, "bonded": "Mo to 5 Mo; Br to 2 Mo (×2); Br to 1 Mo; Br to 3 Mo"}, "after": {"eV_against_the_top_on_the_structures_mesh": 0.0, "parting_Mo1–Br5_Å": 3.71, "bonded": "Mo to 6 Mo; Br to 2 Mo (×3); Br to 1 Mo"}}, "at_the_top": {"bonds_to_the_slab_Å": {"Mo1–Mo(l)": [2.39, 2.62, 2.69, 2.81, 3.02], "Br2–Mo(l)": [2.6, 2.65], "Br3–Mo(l)": [2.56], "Br4–Mo(l)": [2.65, 2.67], "Br5–Mo(l)": [2.63, 2.82, 2.87]}, "own_bonds_Å": {"Mo1–Br3": 2.71, "Mo1–Br4": 2.65, "Mo1–Br5": 3.04}, "bader_charge_e": -1.61, "bader_charges_e": {"Mo1": 0.45, "Br2": -0.52, "Br3": -0.52, "Br4": -0.49, "Br5": -0.53}, "work_function_eV": {"the_layer_alone": 4.26, "with_it": 4.53}, "wavenumbers_cm-1": "25 43 48 59 62 79 98 99 127 144 155 164 175 191 211", "structure_Å": "Mo1 0.00 0.00 3.56; Br2 0.05 -3.47 4.28; Br3 -2.08 -0.61 5.19; Br4 0.00 2.47 4.54; Br5 2.94 0.13 4.31; Mo(l) -1.13 2.42 2.13; Mo(l) 1.64 1.87 2.52; Mo(l) -0.20 0.04 1.17; Mo(l) 2.18 -0.74 1.95; Mo(l) -2.35 -0.74 2.65; Mo(l) 1.41 -4.65 2.41; Mo(l) -1.17 -3.31 1.94; Mo(l) 4.70 -1.29 2.53"}}, "notes": ["Where a top lies below the reactants or the products, the barrier is only the rise to the higher of those."], "doubts": ["Some of these results are doubtful; see the notes after them."], "notes_on_the_results": {"doubts": ["In rev-vdW-DF2 3 of 4 starts of MoBr4* didn't stay as they were. The lowest of those became MoBr* + 3 Br*, 1.74 eV below the given state, which may be short-lived.", "On PET-MAD 104 of 112 starts of MoBr4* broke up, so it may split as it lands. Its state is only the lowest that stayed whole.", "The top moves an atom of the slab or the layer by 2.21 Å, so it doesn't simply lie on the face as that was cut."]}, "run_times": ["a search for a fragment's layers with the learned potential PET-MAD (112 atoms): 2,851 s on 16 vCPUs (AMD EPYC).", "anneals by molecular dynamics, and relaxations with a learned potential, and not DFT (108 atoms): 99 s on one shared H100.", "relaxations with a learned potential, and not DFT (108 atoms): 1 s on one shared H100.", "rev-vdW-DF2 relaxation of a slab in our DFT code, 5 runs (108 atoms): 120 to 332 s each on 16 vCPUs (AMD EPYC, Intel Xeon).", "rev-vdW-DF2 single point on a slab in our DFT code, with a search for lower electronic states, 4 runs (108 to 113 atoms): 69 to 436 s each on 16 vCPUs (AMD EPYC, Intel Xeon).", "a search for a fragment's poses with the learned potential PET-MAD (113 atoms): 2,326 s on 16 vCPUs (AMD EPYC).", "a search for a step's saddles with the learned potential PET-MAD (113 atoms): 2,790 s on 16 vCPUs (Intel Xeon).", "rev-vdW-DF2 search for a saddle and its ends in our DFT code, with the learned potential PET-MAD choosing the steps (113 atoms): 5,184 s on 16 vCPUs (Intel Xeon).", "r²SCAN+rVV10 single point on a slab in our DFT code, with a search for lower electronic states, 2 runs (108 to 113 atoms): 256 to 527 s each on 16 vCPUs (AMD EPYC, Intel Xeon).", "optB88-vdW single point on a slab in our DFT code, with a search for lower electronic states, 2 runs (108 to 113 atoms): 135 to 216 s each on 16 vCPUs (Intel Xeon).", "RPBE single point on a slab in our DFT code, with a search for lower electronic states, 2 runs (108 to 113 atoms): 61 to 173 s each on 16 vCPUs (AMD EPYC, Intel Xeon).", "rev-vdW-DF2 force constants of an adsorbate by finite differences in our DFT code (113 atoms): 418 s on 16 vCPUs (AMD EPYC)."]}